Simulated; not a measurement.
{"formula": "Ni5Pd3", "space_group": "P4/mmm", "property": "plasma frequency and Fermi velocity", "method": {"name": "r²SCAN", "program": "The DFT code and BoltzTraP2 26.3.1", "known_error": "In our tests on 28 metals, its plasma frequencies missed the measured ones by 13% in the median and were mostly too high, most of all in the magnets Fe and FeSn, at 1.7 and 2.6 times the measured."}, "notes": ["BoltzTraP2 interpolated the bands from 210 irreducible k-points. The sums over the Fermi surface are at 300 K, without spin–orbit coupling. The plasma frequency is Drude's, unscreened. All electrons are taken to have one mean free path λ, which isn't calculated. Correlations that make electrons heavier are left out.", "These are the figures of the magnetic order that is given, and can change much with that order.", "The remaining notes are on the crystal's structure and ground state.", "r²SCAN can give a metal moments that are too large, or that the real one lacks, and can choose the wrong order."], "caution": "The crystal's structure or ground state is in some doubt; see the notes after the results.", "values": {"plasma_frequency_eV": 5.97, "rms_fermi_velocity_1e5_m_per_s": 3.96, "resistivity_times_mean_free_path_1e-16_ohm_m2": 7.2, "lowest_plasma_frequency_eV": 4.97, "highest_plasma_frequency_eV": 6.42, "resistivity_times_mean_free_path_along_best_axis_1e-16_ohm_m2": 5.89, "resistivity_times_mean_free_path_along_worst_axis_1e-16_ohm_m2": 12.9, "spin_polarisation_of_current_percent": 40}, "structure": {"cell": {"a": 2.633, "c": 14.163}, "sites": [["Ni", "1a", 0, 0, 0], ["Ni", "2g", 0, 0, 0.2229], ["Ni", "2h", 0.5, 0.5, 0.1129], ["Pd", "1b", 0, 0, 0.5], ["Pd", "2h", 0.5, 0.5, 0.3507]], "relaxed_in": "r²SCAN", "starting_structure": "a calculated one from the Alexandria database"}, "ground_state": {"method": "r²SCAN", "program": "dft", "energy_above_hull_meV_per_atom": 48, "magnetic_order": "ferromagnetic", "kind_of_order_is_decided_in_this_method": false}, "notes_on_the_results": {"notes": ["The plasma frequency is 6.42 eV in the ab plane and 4.97 along c, with a root mean square of 5.97.", "The resistivity times λ is 5.89 × 10⁻¹⁶ Ω m² in the ab plane and 12.9 along c, with a harmonic mean of 7.20.", "The mean plasma frequency is 4.99 eV for the majority spin and 3.28 eV for the minority spin, which add in squares. In these sums the two spins have 0.17 and 0.90 states per eV and atom, with root-mean-square velocities of 8.25 and 2.37 × 10⁵ m/s. With one relaxation time, the current's spin polarisation is 40%, in favour of the majority spin.", "The remaining notes are on the crystal's structure and ground state.", "The magnetic order is undecided, since the lowest states are too close to rank with confidence."]}, "run_times": {"this_property": ["r²SCAN single point with band energies, 3 runs (8 atoms, 900 k-points, spin-polarised): from 19 s (bands at 100 k-points) to 29 s (bands at 320 k-points) on 16 vCPUs (AMD EPYC), summing to 70 s.", "BoltzTraP2, band interpolation and Boltzmann transport, 2 runs (8 atoms, 28 bands): 44 s (100 irreducible k-points) and 47 s (210 irreducible k-points) on 4 vCPUs (AMD EPYC).", "Together these used 25 vCPU-minutes."]}}